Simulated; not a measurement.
{"formula": "GeSe0.75Te0.25", "space_group": "Pnma", "property": "random alloy", "of": {"alloy": "GeSe1-xTex", "x": 0.25}, "method": {"name": "r²SCAN+rVV10 on a special quasirandom cell of 96 atoms, at 0 K and without the entropy of mixing; the gap is HSE06's without spin–orbit coupling, self-consistent on one k-point, plus what a dense mesh adds in the end members, and with degenerate band edges averaged", "program": "The DFT code, and icet 4.0 for the arrangement", "known_error": "In our tests on 150 semiconductors to which it gave 1 to 4 eV, HSE06 missed the measured gap by 0.3 eV on average, and was up to about 1 eV too narrow in ionic ones."}, "notes": ["A point with no name holds a band edge of an end member, and in the alloy may lie on a valley's slope.", "The distances are means over each shared site's 3 nearest atoms.", "The formation energy is relative to diamond Ge, trigonal Se and trigonal Te.", "Coordinates of k are in the reciprocal axes of the conventional cell."], "caution": "Some of these results are doubtful; see the notes after them.", "values": {"band_gap_eV": 1.18, "band_gap_with_spin_orbit_eV": null, "gap_type": null, "valence_top_at": "near k = (0, 0, 0.32)", "conduction_bottom_at": "Γ", "least_direct_gap_eV": 1.18, "gaps_to_the_conduction_edge_at_other_points_eV": {"near k = (0, 0.31, 0.23)": 1.41, "near k = (0, 0.38, 0)": 1.42, "zone-boundary point k = (0, 0.5, 0)": 1.58, "near k = (0, 0, 0.47)": 1.69}, "bowing_at_this_x_eV": null, "end_members_gaps_in_this_structure_eV": {"GeSe": 1.36}, "mixing_energy_meV_per_atom": 13.2, "interaction_parameter_eV_per_shared_site": 0.141, "formation_energy_eV_per_atom": -0.153, "density_g_per_cm3": 5.45, "volume_Å3_per_atom": 24.97, "volume_above_vegards_law_percent": 2.2, "mean_nearest_neighbour_distances_Å": {"Ge–Se": 2.56, "Ge–Te": 2.75}}, "structure": {"cell": {"a": 11.194, "b": 3.873, "c": 4.607}, "sites": [["Ge", "4c", 0.1257, 0.25, 0.1093], [{"Se": 0.75, "Te": 0.25}, "4c", 0.3527, 0.25, 0.9859]], "relaxed_in": "r²SCAN+rVV10", "starting_structure": "one between the relaxed GeSe and GeTe, both begun in the structure of GeSe, which is a measured one from the Crystallography Open Database"}, "ground_state": {"method": "r²SCAN+rVV10", "program": "dft", "energy_above_hull_meV_per_atom": 45}, "notes_on_the_results": {"notes": ["The direct and indirect gaps are too close to tell which is the smaller.", "The gap with spin–orbit coupling has no value, since an end member's gap in r²SCAN+rVV10 is too narrow for the coupling's change to be told. Taken as it stands, the coupling's change of −0.02 eV would give 1.16 eV.", "The bowing has no value, since the end members' structures differ too much. Taken as they stand, the gaps would give 2.78 eV.", "That figure is of the gap from near k = (0, 0, 0.32) to Γ, which is 1.42 eV in GeSe and 2.57 in GeTe.", "In the form that it relaxes to, GeTe has a gap of 0.60 eV.", "GeTe keeps this space group, but differs much from GeSe in its atoms' places or its cell's shape, and the mixing energy and Vegard's law are taken from that form.", "Among measured and predicted phases the hull is of GeSe (R-3m) and GeTe (R-3m), and lies 32 meV per atom below those end members.", "The structure is the supercell's average, in GeSe's symmetry, and the atoms lie up to 0.21 Å from its sites. A learned potential took the relaxation's first steps, and DFT finished it.", "The GeSe on the hull lies 29 meV per atom below a measured form, which is in space group Pnma (COD 1528768).", "Another structure of this formula, one from Alexandria in space group Pmn2_1, whose strongest bonds, judged by their lengths, form a three-dimensional network, lies 24 meV per atom above the crystal."]}, "run_times": {"this_property": ["r²SCAN+rVV10 single point (8 atoms, 50 k-points, spin-polarised): 8 s on 4 vCPUs (AMD EPYC 9R45).", "r²SCAN+rVV10 relaxation, 2 runs (8 atoms, 9 steps): 18 s (50 k-points) and 29 s (210 k-points) on 4 vCPUs.", "r²SCAN+rVV10 single point with band energies, 2 runs (8 atoms, 60 k-points): 6 s (bands at 11 k-points) and 15 s (bands at 84 k-points) on 4 vCPUs (Intel Xeon).", "The learned potential PET-MAD, first guess at the structure, which DFT may not use (8 atoms): 18 s on 4 vCPUs (AMD EPYC).", "r²SCAN+rVV10 single point, 4 runs (8 atoms): from 9 s (50 k-points, spin-polarised) to 13 s (96 k-points) on 4 vCPUs (AMD EPYC), summing to 43 s.", "r²SCAN+rVV10 relaxation, 5 runs: from 9 s (8 atoms, 100 k-points, 8 steps) to 3.3 min (96 atoms, 2×2×2 k-mesh, 7 steps) on 16 vCPUs (AMD EPYC), summing to 4.0 min.", "r²SCAN+rVV10 relaxation, 2 runs (8 atoms): 17 s (50 k-points, 8 steps) and 30 s (40 k-points, 15 steps) on 4 vCPUs (AMD EPYC).", "r²SCAN+rVV10 single point with band energies, 2 runs: 10 s (8 atoms, 120 k-points, bands at 132 k-points) and 80 s (96 atoms, 1 k-point, bands at 7 k-points) on 16 vCPUs (AMD EPYC).", "r²SCAN+rVV10 single point with band energies, 7 runs (8 atoms): from 7 s (12 k-points, bands at 8 k-points) to 11 s (120 k-points, bands at 50 k-points) on 4 vCPUs (AMD EPYC), summing to 64 s.", "The learned potential PET-MAD, relaxations of the shaken end members, with the choice of their supercell (96 atoms): 56 s on 4 vCPUs (AMD EPYC).", "HSE06 single point with band energies, 4 runs (8 atoms, bands at 8 k-points): from 24 s to 30 s (both of those: 12 k-points) on 16 vCPUs (AMD EPYC), summing to 1.7 min.", "icet and the learned potential PET-MAD, search for a special quasirandom structure, and its relaxation to start DFT from (96 atoms): 87 s on 4 vCPUs (AMD EPYC).", "r²SCAN+rVV10+SOC single point with band energies, 2 runs (8 atoms, 12 k-points, bands at 8 k-points): 14 to 15 s each on 4 vCPUs (AMD EPYC).", "HSE06 single point with unfolded bands (96 atoms, 1 k-point, bands at 6 k-points): 1.7 h on 32 vCPUs (AMD EPYC).", "Together these used 57 vCPU-hours.", "Its runs, timed or not, include those on its pure end members."]}}